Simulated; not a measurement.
{"formula": "BaDyCuTe3", "space_group": "Cmcm", "property": "barrier to an ion's migration", "of": {"ion": "Cu", "charge": 1, "mechanism": "vacancy", "path": "the easiest that leads in all three directions"}, "method": {"name": "r²SCAN+rVV10 in a supercell, on paths from nudged elastic bands in the learned potential PET-OMat", "program": "Our DFT code, with UPET 0.3.1 and ASE 3.30 for the paths", "known_error": ""}, "notes": ["The barrier is the least energy, above the lowest form of one isolated vacancy, at which the hops that were found join into one network in three directions. The energy to make the vacancy, its binding to other defects, and zero-point motion are left out.", "The supercell has 60 atoms and repeats every 11.3 Å, with the crystal's lattice held. The vacancy is made by removing Cu⁺, against a uniform background charge, so no polaron goes with it.", "The potential's own figures and the size corrections come from structures that the learned potential PET-OMat relaxed and DFT didn't. The potential was trained on PBE, and has no notion of charge.", "Each energy has its own size correction, for the strain between the defect and its periodic copies, which the potential finds in a cell of 240 atoms.", "The limiting hop is that of DFT's path, and needn't be the one that sets the potential's own barrier.", "The search follows a limited number of forms and hops, and can miss a lower path.", "Fixed settings of the search for hops, unless a run says otherwise: BFGS relaxes the defect's forms to 0.015 eV/Å or for 150 steps, whichever comes first. Each hop is first relaxed halfway along, in up to 5 of the roomiest ways past the atoms in between. Only hops that may bear on a barrier, and a few more, get a band, by one of those ways. Another way gets one only if its middle lies below that band's top, so a lower way can be missed. A band starts with 5 to 9 images between its ends, and has springs of 1 eV/Å² and the improved tangent. FIRE moves it to 0.3 eV/Å or for 25 steps, and then, with its top image climbing and looser limits for the others, to 0.04 eV/Å or for 80 steps. A band that passes a resting place is split there. A top image that hasn't settled is then moved on its own, by BFGS. A hop is given up if its ends relax to other places, if over 0.12 eV/Å is left on its top image, or if an atom jumps over 2.2 Å between images. In a larger cell BFGS relaxes each form and saddle to 0.01 eV/Å or for 110 steps, with a saddle kept from moving along its unstable mode, or along its band if none is found. It counts as lost there if its fastest atom's distance to one of its 4 nearest neighbours changes by over 0.3 Å. Any band still running 120 minutes into the search is stopped, and so is any relaxation at 180 minutes.", "Fixed settings of the denser bands in PET-OMat: up to 12 hops that still have no saddle, and may decide the easiest path or the barrier that was asked for, get such bands from two starts, and keep the lower. Those have 7 to 35 images between their ends, whatever number the run has set, and springs of 5 eV/Å². FIRE moves them whole for up to 250 steps, and only then do their top images climb, by BFGS. They are given up 220 minutes into the search, and in this potential the search's other two limits on time are 180 minutes longer than usual.", "Fixed settings of DFT's correction of a hop: it takes up to 10 quasi-Newton steps, which start from the potential's force constants and move no atom over 0.2 Å. They end once the next is predicted to change the energy by under 0.02 eV, or 0.06 after the last that is allowed, and that change is added. A saddle whose first forces reach 0.15 eV/Å (rms) is also tested by a step off it, if any step is left.", "The values leave out spin–orbit coupling.", "The remaining notes are on the crystal's structure and ground state.", "Dy is calculated as trivalent, with its 4f electrons held in the core, so their moment and levels are left out. Its PAW file is pslibrary's, regenerated with an added f projector that was set by agreement with VASP.", "r²SCAN+rVV10 puts Cu's and Ag's filled d levels too high, so such a compound's gap is typically 0.6 to 1.1 eV too narrow, and can close.", "With spin–orbit coupling a gap in r²SCAN+rVV10 is usually too narrow, so it needn't be nearer the real one than the gap without.", "The ground state's values with spin–orbit coupling are our DFT code's without it, plus the changes that VASP finds in r²SCAN, since our DFT code can't add it with our PAW files that hold 4f electrons in the core."], "caution": "Some of these results are doubtful; see the notes after them.", "values": {"barrier_in_all_three_directions_eV": 1.89, "hops_calculated_in_DFT": [{"between": "two Cu sites", "length_Å": 7.72, "direction": "along ⟨110⟩", "saddle_above_the_lowest_form_eV": 1.87}, {"between": "two Cu sites", "length_Å": 7.24, "saddle_above_the_lowest_form_eV": 1.89}, {"between": "two Cu sites", "length_Å": 5.75, "direction": "in the bc plane", "saddle_above_the_lowest_form_eV": 1.94}], "neighbours_of_the_moving_ion": {"at_the_limiting_saddle": "2 Te at 2.41 Å and 1 Dy at 2.69 Å", "nearest_other_atom_there": "Ba at 2.98 Å", "nearest_Te_there_had_they_not_moved": "2.19 to 2.29 Å", "nearest_Te_when_it_is_on_its_lattice_site": "4 at 2.64 to 2.67 Å"}, "size_correction_in_the_barrier_eV": -0.05, "by_the_learned_potential_alone": {"barrier_in_all_three_directions_eV": 1.8, "energies_along_the_limiting_hop_without_size_correction_eV": [0.0, 0.55, 1.42, 1.88, 1.26, 0.62, 1.13, 1.75, 0.85, 0.34, 0.0], "limiting_hop_bows_by_Å": 2.8}}, "structure": {"cell": {"a": 4.401, "b": 14.794, "c": 11.325}, "sites": [["Ba", "4c", 0, 0.2507, 0.25], ["Dy", "4a", 0, 0, 0], ["Cu", "4c", 0, 0.5331, 0.25], ["Te", "4c", 0, 0.9305, 0.25], ["Te", "8f", 0, 0.3628, 0.5609]], "relaxed_in": "r²SCAN+rVV10", "starting_structure": "a calculated one from the Materials Project"}, "ground_state": {"method": "r²SCAN+rVV10", "program": "our DFT code", "energy_above_hull_meV_per_atom": 0, "magnetic_order_without_4f_moments": "none"}, "notes_on_the_results": {"notes": ["For the lowest vacancy and 1 of the other saddles, DFT's energy is that of a structure which the potential relaxed and DFT didn't, since DFT's forces on it were already small. As the potential relaxes it, the path of the 1.89 eV hop bows 2.8 Å, so there may be other ways between its ends, which weren't followed.", "In the potential, and before any correction for the cell's size, the limiting hop has a resting place on the way, 1.26 eV below the saddle.", "On the potential's vacancy and saddle, r²SCAN+rVV10 found forces of 0.04 eV/Å (rms). Relaxing the saddle in r²SCAN+rVV10 moved atoms by up to 0.05 Å. That took 1 step for the saddle.", "Of 4 candidate hops, the potential has a finished band for each. With no correction for the cell's size, it has the limiting hop's top at 1.88 eV. The lowest hop that this calculation left to the potential is one of 4.40 Å along a, with its top at 1.33 eV.", "The easiest path, which crosses the crystal along a, takes 1.37 eV, by a calculation that rests partly on structures which only the potential relaxed.", "To the potential this lattice is squeezed, with a mean pressure of 1.2 GPa, which can shift its own values.", "In the supercell the potential has 1.33 eV for the saddle that limits its own easiest path, and on the same structures, with no atom moved, a second potential, MACE-MPA-0, has 1.27 eV.", "The remaining notes are on the crystal's structure and ground state.", "The ground state's band edges weren't searched for again with spin–orbit coupling, so its gap with that may be too wide."]}, "run_times": {"this_property": ["The learned potential PET-OMat, relaxations and nudged elastic bands for a vacancy's hops, then single points of the smaller cell in MACE-MPA-0 (59 atoms, at least 4 paths, minima and saddles relaxed again with 239 atoms): 7.6 min on 16 vCPUs (AMD EPYC).", "The learned potential PET-OMat, finite-difference Hessian to precondition DFT's steps, 4 runs (59 atoms): 23 to 29 s each on 4 vCPUs, summing to 1.8 min.", "Our DFT code, r²SCAN+rVV10 single point, 6 runs (59 atoms, 4 k-points, charged cell): 15 to 81 s each on 16 vCPUs, summing to 4.2 min.", "Together these used 3.2 vCPU-hours."]}}